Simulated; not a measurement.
{"formula": "C9H8INO2S", "space_group": "P-1", "property": "band gap", "method": {"name": "HSE06, without phonons or spin–orbit coupling, but for the values that name the coupling", "program": "dft", "known_error": ""}, "notes": ["HSE06's band edges were sought on its k-mesh, at points where the ground state's bands lie at or near their edges, and where its own levels pointed to a narrower gap. So a place that symmetry doesn't fix is usually taken from those bands, and is only rough.", "The change that spin–orbit coupling makes to the gap is from HSE06 made self-consistent with it.", "Coordinates of k are in the reciprocal axes of the conventional cell."], "values": {"band_gap_eV": 3.58, "gap_type": "indirect", "valence_top_at": "zone-boundary point k = (0.5, 0, 0.5)", "conduction_bottom_at": "Γ", "least_direct_gap_eV": 3.76, "least_direct_gap_at": "near k = (−0.1, 0.19, 0.14)", "band_gap_with_spin_orbit_eV": 3.56, "least_direct_gap_with_spin_orbit_eV": 3.68}, "structure": {"cell": {"a": 4.176, "b": 9.198, "c": 13.615, "alpha": 87.54, "beta": 82.3, "gamma": 86.71}, "sites": [["C", "2i", 0.0891, 0.1809, 0.068], ["C", "2i", 0.0492, 0.6923, 0.9889], ["C", "2i", 0.149, 0.281, 0.5676], ["C", "2i", 0.3018, 0.2442, 0.6523], ["C", "2i", 0.301, 0.65, 0.134], ["C", "2i", 0.3464, 0.1012, 0.6876], ["C", "2i", 0.4034, 0.5089, 0.6875], ["C", "2i", 0.4195, 0.3492, 0.711], ["C", "2i", 0.4512, 0.7186, 0.2097], ["H", "2i", 0.1352, 0.3815, 0.9794], ["H", "2i", 0.0984, 0.892, 0.9008], ["H", "2i", 0.1992, 0.2226, 0.1288], ["H", "2i", 0.2747, 0.1182, 0.0209], ["H", "2i", 0.2549, 0.5661, 0.7477], ["H", "2i", 0.2373, 0.6288, 0.9431], ["H", "2i", 0.3008, 0.5331, 0.6188], ["H", "2i", 0.3565, 0.4476, 0.3197], ["O", "2i", 0.1948, 0.7498, 0.0694], ["O", "2i", 0.2759, 0.5194, 0.1298], ["N", "2i", 0.0179, 0.3104, 0.4991], ["S", "2i", 0.4738, 0.9057, 0.2077], ["I", "2i", 0.2208, 0.9154, 0.6259]], "relaxed_in": "r²SCAN+rVV10", "starting_structure": "a measured one from the Crystallography Open Database"}, "ground_state": {"method": "r²SCAN+rVV10", "program": "dft", "energy_above_hull_meV_per_atom": 296, "band_gap_eV": 2.89, "band_gap_with_spin_orbit_eV": 2.87, "magnetic_order": "none"}, "notes_on_the_results": {"notes": ["The remaining notes are on the crystal's structure and ground state.", "Its volume ends 7% smaller than in the measured structure from which it began. The calculation leaves out thermal and zero-point expansion."]}, "run_times": {"this_property": ["HSE06 single point with band energies (44 atoms, 24 k-points, bands at 5 k-points): 91 s on 32 vCPUs (Intel Xeon).", "HSE06 single point with band energies (44 atoms, 8 k-points, bands at 2 k-points): 31 s on 16 vCPUs (Intel Xeon).", "HSE06+SOC single point with band energies (44 atoms, 8 k-points, bands at 2 k-points): 2.9 min on 32 vCPUs (Intel Xeon).", "Together these used 2.5 vCPU-hours."]}}